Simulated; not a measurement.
{"formula": "V4WRh5", "space_group": "Pmmm", "property": "magnetic ground state among collinear orders", "method": {"name": "r²SCAN", "program": "dft", "known_error": "On metals of V to Ni other than oxides and halides in our tests, it told rightly whether a magnet has a net moment or is an antiferromagnet in 82 of 96, made strong magnets' net moments 14% too large on average, and gave moments to 13 of 22 that have no magnetic order. Its competing phases and elements may have used any of our builds. Put on one zero, their energies agreed within 0.13 meV per atom in nine of ten, but about one magnetic run in fifty ended in another state."}, "notes": ["The moments are spins alone, and a site's is that within a sphere whose radius is about 0.4 of its atom's shortest bond.", "A label such as V1 counts that element's sites, in the structure's order.", "The values with spin–orbit coupling rest on a further run, with no atom moved and the spins started along c. All the others leave it out.", "Plain r²SCAN's moments in the antiferromagnetic metals that we tested were about right where the measured ones are large, but 1 to 2 μB too high where those are about 2 μB or less. Plain r²SCAN also gives moments, small or large, to many metals that have no magnetic order."], "caution": "Some of these results are doubtful; see the notes after them.", "structure": {"cell": {"a": 2.722, "b": 3.7, "c": 13.628}, "sites": [["V", "2q", 0, 0, 0.2029], ["V", "2q", 0, 0, 0.4013], ["W", "1a", 0, 0, 0], ["Rh", "1h", 0.5, 0.5, 0.5], ["Rh", "2t", 0.5, 0.5, 0.1026], ["Rh", "2t", 0.5, 0.5, 0.3009]], "relaxed_in": "r²SCAN", "starting_structure": "a calculated one from the Alexandria database"}, "values": {"magnetic_order": "antiferromagnetic", "kind_of_order_is_decided_in_this_method": true, "net_moment_μB_per_formula_unit": 0.0, "site_moments_μB": {"V1": [0.59, -0.59], "V2": [0.56, -0.56]}, "with_spin_orbit": {"sizes_of_spin_moments_μB": {"V": 0.57}}, "without_it_on_the_same_k_points": {"sizes_of_spin_moments_μB": {"V": 0.57}}, "list_of_orders": [{"order": "the ground state's order (spins opposed in all of the V1–V2 pairs at 2.67 Å, none of the V2–V2 pairs at 2.68 Å and all at 2.72 Å)", "energy_meV_per_magnetic_atom": -4.6}, {"order": "spins opposed in all of the V1–V2 pairs at 2.67 Å, all of the V2–V2 pairs at 2.68 Å and none at 2.72 Å", "energy_meV_per_magnetic_atom": -0.3}, {"order": "no moments", "energy_meV_per_magnetic_atom": 0}]}, "ground_state": {"method": "r²SCAN", "program": "dft", "energy_above_hull_meV_per_atom": 51}, "notes_on_the_results": {"notes": ["By their coarse meshes of k-points, the list's energies can be several meV off.", "Spins are opposed in all of the V1–V2 pairs at 2.70 Å and in all of the V1–V1 pairs at 2.72 Å. DFT often gives a metal weak moments that the real one lacks, so this one's may not be real.", "This is the lowest state found from 15 collinear starts. The list's distances and energies, per V, are from rougher runs with fewer k-points, on the structure relaxed from parallel spins. With the two compared states relaxed and with the full k-points, this state lies 6.4 meV per V below the state without moments."]}}